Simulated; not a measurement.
{"formula": "Rb3AcBi2S6", "space_group": "C2/m", "property": "electric field gradients and quadrupole couplings", "method": {"name": "r²SCAN+rVV10", "program": "dft", "known_error": "In our tests on 74 crystals, 83 quadrupole couplings of various elements lay typically 10% from the measured ones, and within 25% four times in five, though small ones can be far off."}, "notes": ["The gradients are for atoms at rest. Vzz is the tensor's principal value of largest size. A coupling is the size of eQVzz/h, for the isotope's tabulated quadrupole moment Q (Stone, IAEA, INDC(NDS)-0833, 2021, and for Bi arXiv:2503.19488). A site's number counts its element's sites in the structure's order. The gradients are calculated with harder PAW data than usual, which can change the gradients at elements other than Bi by about a tenth.", "Spin–orbit coupling is left out, which can move the gradients at and beside Bi. In our tests it moved some heavy elements' by next to nothing, and Bi's in Bi₂Se₃ by over half.", "The remaining notes are on the crystal's structure and ground state.", "Without spin–orbit coupling, the gap in r²SCAN+rVV10 of a compound of Pb, Bi or Po can be far wider than the real one, as it is in PbTe and Bi₂Te₃.", "With spin–orbit coupling a gap in r²SCAN+rVV10 is usually too narrow, so it needn't be nearer the real one than the gap without."], "structure": {"cell": {"a": 7.329, "b": 12.695, "c": 8.039, "beta": 107.72}, "sites": [["Rb", "2a", 0, 0, 0], ["Rb", "4g", 0, 0.3343, 0], ["Bi", "4h", 0, 0.1667, 0.5], ["Ac", "2d", 0, 0.5, 0.5], ["S", "4i", 0.2223, 0, 0.7043], ["S", "8j", 0.2412, 0.327, 0.7045]], "relaxed_in": "r²SCAN+rVV10", "starting_structure": "a calculated one from the Alexandria database"}, "values": {"sites": {"Rb1": {"Vzz_1e21_V_per_m2": -5.61, "asymmetry": 0.04, "isotope": "87Rb", "quadrupole_coupling_size_MHz": 18.1, "highest_NQR_line_MHz": 9.05}, "Rb2": {"Vzz_1e21_V_per_m2": -5.17, "asymmetry": 0.07, "isotope": "87Rb", "quadrupole_coupling_size_MHz": 16.7, "highest_NQR_line_MHz": 8.34}, "Bi": {"Vzz_1e21_V_per_m2": -0.42, "asymmetry": 0.07, "Vzz_axis": "at 55° to its shortest bond (to S)", "isotope": "209Bi", "quadrupole_coupling_size_MHz": 4.24, "highest_NQR_line_MHz": 0.706}, "Ac": {"Vzz_1e21_V_per_m2": 17.3, "asymmetry": 0.01}, "S1": {"Vzz_1e21_V_per_m2": -6.69, "asymmetry": 0.23, "isotope": "33S", "quadrupole_coupling_size_MHz": 11.2, "highest_NQR_line_MHz": 5.67}, "S2": {"Vzz_1e21_V_per_m2": -6.72, "asymmetry": 0.23, "isotope": "33S", "quadrupole_coupling_size_MHz": 11.3, "highest_NQR_line_MHz": 5.69}}}, "ground_state": {"method": "r²SCAN+rVV10", "program": "dft", "energy_above_hull_meV_per_atom": 0, "magnetic_order": "none"}, "notes_on_the_results": {"notes": ["By Löwdin's projections, Bi's p orbital along the axis of Vzz holds 0.71 electrons, and the two across it 0.70 each on average. These counts move charge from anions to cations, so they compare only between sites with like neighbours, and to about 0.03 electron. In our tests an imbalance of under 0.2 electron followed the gradient poorly."]}, "run_times": {"this_property": ["r²SCAN+rVV10 single point with electric field gradients (12 atoms, 108 k-points, 800 eV cutoff): 30 s on 16 vCPUs (AMD EPYC).", "r²SCAN+rVV10 single point (12 atoms, 108 k-points): 10 s on 16 vCPUs (AMD EPYC).", "Together these used 11 vCPU-minutes."]}}